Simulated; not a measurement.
{"molecule": "[GaF3]2", "what": "The cross section and rate for the ionisation of gallium trifluoride dimer by electrons, with its polarisability, in the gas", "formula": "F6Ga2", "about": "Each species is calculated as one molecule in vacuum, in its lowest form found. Molecules are chosen to fill series, and some have never been made.", "series": ["The ions of the dimer of MF3, in the gas", "The ions of the dimer of GaX3, in the gas"], "method": {"structure": "The lowest form found of the neutral, a singlet, from starts that the learned potential OrbMol-v2 proposed. It was relaxed in ωB97X-D3(BJ), in PySCF.", "cross_section": "The binary-encounter-Bethe (BEB) model of Kim and Rudd (Phys. Rev. A 50, 3954), a formula with no fitted constant, on the binding and kinetic energies of Hartree–Fock orbitals from PySCF 2.15.1. Those are in def2-TZVP. The level with the largest share (98%) of the orbital that ωB97X-D3(BJ)'s ion lacks is moved to ωB97M-V's vertical ionisation energy, as is any that lies above that, and the others keep Hartree–Fock's energies, which are often too deep. The rates depend strongly on those levels, so they're rougher than the peak. It's the total over all the ions that a collision gives, but leaves out excitation followed by autoionisation. Orbitals of like energies are listed together. Atoms beyond Ne have that basis uncontracted, and SBKJC core potentials, after Huo and Kim (Chem. Phys. Lett. 319, 576). Ionisation from those cores is left out.", "on_G₀W₀'s_levels": "The same sum, on ωB97X-D3(BJ)'s orbitals in that basis, with their binding energies from PySCF's G₀W₀ (density-fitted, by analytic continuation), and with no level moved. Each estimates a band of the photoelectron spectrum, without spin–orbit coupling, though beyond about 20 eV a real band often breaks up into satellites. Levels that DFT puts deeper than 40 eV only keep DFT's energies, and are marked so. A level's make-up is Löwdin's, in the free atoms' orbitals.", "dipole_and_polarisability": "ωB97M-V without its VV10 term, in PySCF, with all electrons in x2c-TZVPPall and diffuse functions. The polarisability is the electronic part alone, from the dipole in small static fields."}, "checks_against_measurements": ["On 13 measured peak cross sections of main-group molecules (etchants, CO2 and halides of Si, Ga, Ge and Sn), BEB on Hartree–Fock's levels is off by a mean of 1.54 Å² (20.6%), and it misses the limits that were set beforehand (20% in values, 50% in their differences, and 85% of those with the right sign). Its mean signed error is -9.8%, and its largest is 3.71 Å². Its differences between related molecules are 38% off, and 10 of the 11 that are clearly not zero have the right sign. On those 13, BEB on G₀W₀'s levels is off by 22.7%, and misses the limits too. On 7 more (alcohols, oxides of nitrogen and C2H2), which are too few to judge, the two are off by 12.5% and 20.6%, or 16.1% and 19.5% with a rough value for SiMe4.", "The rates, and the cross sections away from the peak, aren't checked.", "On 240 measured photoelectron bands up to 20 eV, of 50 small closed-shell molecules with no metal (matched in order), G₀W₀ is off by a mean of 0.24 eV (1.6%) and at most 1.0 eV, which passes the limit of 3% that was set beforehand. On 58 measured first bands of closed shells, many with heavy atoms, G₀W₀ is off by a mean of 0.15 eV (1.3%) and at most 0.5 eV, which passes the limit of 3% that was set beforehand. Radicals' aren't checked.", "On 16 measured polarisabilities (of hydrides, halides, three metallocenes and OsO4), ωB97M-V is off by a mean of 0.31 Å³ (3.6%), which passes the limit of 6% that was set beforehand, as do its trends. It had no case like this one, so this counts as unchecked."], "doubts": ["Some of these results are doubtful; see the notes after them."], "vertical_ionisation_energy_eV": {"ωB97M-V": 14.82, "PBE0-D3(BJ)": 13.9, "r²SCAN-D4": 13.13, "B2GP-PLYP-D3(BJ)": 14.68}, "Hartree–Fock_orbitals_[binding_eV,kinetic_eV,electrons]": [[17.4, 89.7, 4, "moved to the ionisation energy"], [17.6, 87.1, 12], [18.1, 85.7, 4], [18.7, 82.9, 2], [19.1, 92.2, 2], [19.2, 79.2, 2], [19.7, 86.8, 2], [20.5, 82.0, 4], [22.1, 73.8, 4], [34.9, 347.5, 20], [42.8, 109.1, 8], [45.0, 105.3, 4], [126.1, 166.5, 12], [181.9, 88.4, 4], [716.1, 1013.4, 12]], "BEB_cross_section_Å²": {"15 eV": 0.0089, "20 eV": 0.662, "30 eV": 3.48, "50 eV": 6.99, "70 eV": 8.76, "100 eV": 9.79, "200 eV": 9.59, "500 eV": 6.82, "1000 eV": 4.53}, "its_peak": {"eV": 132, "Å²": 10.0}, "BEB_rate_coefficient_for_Maxwellian_electrons_m³_per_s": {"kT = 2 eV": {"value": 1.1e-17, "with_the_methods'_highest_and_lowest_ionisation_energies": [1.1e-17, 2.1e-17]}, "kT = 3 eV": {"value": 2.4e-16, "with_the_methods'_highest_and_lowest_ionisation_energies": [2.4e-16, 3.4e-16]}, "kT = 5 eV": {"value": 3.4e-15, "with_the_methods'_highest_and_lowest_ionisation_energies": [3.4e-15, 4.1e-15]}, "kT = 10 eV": {"value": 3.3e-14, "with_the_methods'_highest_and_lowest_ionisation_energies": [3.3e-14, 3.6e-14]}}, "on_G₀W₀'s_levels": {"G₀W₀_levels_[binding_eV,kinetic_eV,electrons,make-up]": [[15.4, 91.1, 14, "98% F 2p"], [15.8, 83.9, 2, "93% F 2p"], [16.0, 95.8, 2, "96% F 2p"], [16.4, 87.5, 2, "94% F 2p"], [16.8, 91.2, 4, "94% F 2p"], [17.2, 85.3, 4, "92% F 2p"], [18.0, 78.3, 2, "91% F 2p"], [18.3, 87.6, 2, "88% F 2p"], [19.6, 78.3, 2, "81% F 2p"], [20.0, 68.7, 2, "77% F 2p"], [29.3, 347.8, 18, "97% Ga 3d"], [29.7, 344.6, 2, "97% Ga 3d"], [36.9, 109.1, 8, "86% F 2s"], [38.7, 105.5, 4, "86% F 2s"], [107.8, 165.3, 12, "100% Ga 3p", "DFT's"], [158.6, 87.7, 4, "99% Ga 3s", "DFT's"], [674.4, 1012.9, 12, "100% F 1s", "DFT's"]], "BEB_cross_section_Å²": {"20 eV": 1.37, "30 eV": 4.71, "50 eV": 8.76, "70 eV": 10.6, "100 eV": 11.7, "200 eV": 11.2, "500 eV": 7.91, "1000 eV": 5.23}, "its_peak": {"eV": 126, "Å²": 11.8}, "BEB_rate_coefficient_for_Maxwellian_electrons_m³_per_s": {"kT = 2 eV": 2.2e-17, "kT = 3 eV": 4.3e-16, "kT = 5 eV": 5.3e-15, "kT = 10 eV": 4.5e-14}, "agreement": "Its first level, at 15.32 eV, is 3% above ωB97M-V's vertical ionisation energy. Its peak is 18% above that on Hartree–Fock's levels, and its rate at kT = 3 eV is 77% above theirs."}, "in_ωB97M-V": {"dipole_moment_D": 0.0, "mean_polarisability_Å³": 7.01}, "atoms_in_ωB97X-D3(BJ)_Å": "Ga 0.000 0.000 0.000; F 0.497 0.750 1.474; F -1.315 -1.330 0.358; F 1.015 -0.517 -1.297; Ga -2.850 -0.448 -0.345; F -3.870 0.068 0.950; F -1.536 0.884 -0.699; F -3.342 -1.198 -1.820", "notes_on_the_results": {"doubts": ["ωB97M-V probably spreads the hole over the fluorines too widely. For 112 smaller fluorides where r²SCAN is similarly low, its vertical ionisation energy was a median 0.31 eV (2%) below CCSD(T)'s, and mostly 0.1 to 0.5 eV."]}, "run_times": ["ωB97X-D3(BJ) relaxations of a neutral species, with its vibrations, and its single points in four functionals and with spin–orbit coupling, and its ions at that structure, its Hartree–Fock orbitals and its dipole in small fields, in PySCF (8 atoms): 677 s on 8 vCPUs (AMD EPYC).", "ωB97X-D3(BJ) single points of a neutral and its cation, with the neutral's Hartree–Fock orbitals and G0W0 levels, in PySCF (8 atoms): 187 s on 8 vCPUs (Intel Xeon)."]}